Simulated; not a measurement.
{"formula": "Ru3PdGa4", "space_group": "Pmmm", "property": "Bader charges", "method": {"name": "r²SCAN, with Bader's analysis of the density", "program": "our DFT code", "known_error": "In our tests on over 100 crystals, our DFT code's and VASP's mean charges of an element differed by 0.01 e in the median, and by about 0.3 e at most, in perchlorates, where our DFT code's match a calculation with all the electrons."}, "notes": ["Sites are numbered by element in the order of the structure's list, and are given only where an element's atoms differ by 0.05 e or more.", "A Bader charge is not an oxidation state: in a salt it's usually smaller, and in an alloy it also counts how the atoms share the space.", "Our own script averages the atoms' charges, and gives any maximum of the density on a bond between two like atoms of a non-metal or metalloid to those atoms.", "Electrons between the atoms, as in an electride, count as an atom's unless the density has a maximum there."], "values": {"mean_charges_e": {"Ru": -0.59, "Pd": -0.56, "Ga": 0.58}, "charges_of_unlike_sites_e": {"Ru1": -0.63, "Ru2": -0.57}, "mean_basin_volumes_Å3": {"Ru": 16.4, "Pd": 16.0, "Ga": 11.0}}, "structure": {"cell": {"a": 3.06, "b": 4.209, "c": 8.483}, "sites": [["Ru", "1a", 0, 0, 0], ["Ru", "2r", 0, 0.5, 0.2582], ["Pd", "1c", 0, 0, 0.5], ["Ga", "1f", 0.5, 0.5, 0], ["Ga", "1h", 0.5, 0.5, 0.5], ["Ga", "2s", 0.5, 0, 0.2408]], "relaxed_in": "r²SCAN", "starting_structure": "a calculated one from the Alexandria database"}, "ground_state": {"method": "r²SCAN", "program": "our DFT code", "energy_above_hull_meV_per_atom": 2, "magnetic_order": "none"}, "run_times": {"this_property": ["Our DFT code, r²SCAN single point with Bader charges (8 atoms, 800 k-points): 34 s on 4 vCPUs (AMD EPYC)."]}}